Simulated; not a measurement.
{"formula": "PbPo", "space_group": "Fm-3m", "property": "spin–orbit splittings at the band edges", "method": {"name": "r²SCAN with spin–orbit coupling", "program": "dft", "known_error": "In our tests on 11 semiconductors with no atom heavier than tellurium, r²SCAN's split-off energies were typically 5% under the measured ones (in Carrier and Wei, arXiv:cond-mat/0403409), while its gaps are usually too narrow, and its spin splittings have had only one test against measurement (Sakano et al., arXiv:1205.3005)."}, "notes": ["The bands, and so the gap, were made self-consistent with spin–orbit coupling, with no atom moved.", "The remaining notes are on the crystal's structure and ground state.", "Rough estimates, from structures that learned potentials relaxed, put some other structures of this formula higher, and DFT didn't calculate them.", "Nearly all the compounds of Po from which the hull is built are copies of like elements' compounds, so a missing competing phase is likelier than usual.", "Without spin–orbit coupling, the gap in r²SCAN+rVV10 of a compound of Pb, Bi or Po can be far wider than the real one, as it is in PbTe and Bi₂Te₃.", "With spin–orbit coupling a gap in r²SCAN+rVV10 is usually too narrow, so it needn't be nearer the real one than the gap without."], "values": {"r²SCAN_gap_without_the_coupling_eV": 0.59, "r²SCAN_gap_with_the_coupling_eV": 0.0}, "structure": {"cell": {"a": 6.618}, "sites": [["Pb", "4a", 0, 0, 0], ["Po", "4b", 0.5, 0.5, 0.5]], "relaxed_in": "r²SCAN+rVV10", "starting_structure": "a measured one from the Crystallography Open Database"}, "ground_state": {"method": "r²SCAN+rVV10", "program": "dft", "energy_above_hull_meV_per_atom": 0, "magnetic_order": "none"}, "notes_on_the_results": {"notes": ["With the coupling any gap is under 0.05 eV in this functional, so there are no band edges to tell of."]}, "run_times": {"this_property": ["r²SCAN single point, 2 runs (2 atoms): 2 s (5×5×5 k-mesh) and 2 s (8×8×8 k-mesh) on 4 vCPUs (AMD EPYC).", "r²SCAN single point with band energies, 2 runs (2 atoms, 7×7×7 k-mesh): 2 s (bands at 15 k-points) and 3 s (bands at 72 k-points) on 4 vCPUs (AMD EPYC).", "r²SCAN+SOC single point with band energies (2 atoms, 6×6×6 k-mesh, with a search for the band edges over many further k-points): 26 s on 4 vCPUs (AMD EPYC).", "Together these used 2.3 vCPU-minutes."]}}